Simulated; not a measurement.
{"formula": "HfPd5Pt6", "space_group": "P2/m", "property": "electric field gradients and quadrupole couplings", "method": {"name": "r²SCAN", "program": "our DFT code", "known_error": "These runs use's own PAW data, which differ from the ground state's."}, "notes": ["The gradients are for atoms at rest. Vzz is the tensor's principal value of largest size. A coupling is the size of eQVzz/h, for the isotope's tabulated quadrupole moment Q (Stone, IAEA, INDC(NDS)-0833, 2021). A site's number counts its element's sites in the structure's order.", "Spin–orbit coupling is left out, which can move the gradients at and beside Hf and Pt. In our tests it moved some heavy elements' by next to nothing, and Bi's in Bi₂Se₃ by over half."], "caution": "Some of these results are doubtful; see the notes after them.", "values": {"sites": {"Hf": {"Vzz_1e21_V_per_m2": -7.63, "asymmetry": 0.89, "isotope": "177Hf", "quadrupole_coupling_size_MHz": 622, "highest_NQR_line_MHz": 122}, "Pd1": {"Vzz_1e21_V_per_m2": 9.92, "asymmetry": 0.18, "isotope": "105Pd", "quadrupole_coupling_size_MHz": 158, "highest_NQR_line_MHz": 47.2}, "Pd2": {"Vzz_1e21_V_per_m2": 3.63, "asymmetry": 0.52, "isotope": "105Pd", "quadrupole_coupling_size_MHz": 57.9, "highest_NQR_line_MHz": 16.6}, "Pd3": {"Vzz_1e21_V_per_m2": 1.5, "asymmetry": 0.77, "isotope": "105Pd", "quadrupole_coupling_size_MHz": 23.9, "highest_NQR_line_MHz": 6.55}, "Pt1": {"Vzz_1e21_V_per_m2": 5.18, "asymmetry": 0.47, "Vzz_axis": "at 42° to its shortest bond (to Pt)"}, "Pt2": {"Vzz_1e21_V_per_m2": 4.05, "asymmetry": 0.01, "Vzz_axis": "along its bonds to Hf and Pd"}}}, "structure": {"cell": {"a": 4.858, "b": 5.575, "c": 6.829, "beta": 91}, "sites": [["Hf", "1a", 0, 0, 0], ["Pd", "1b", 0, 0.5, 0], ["Pd", "2m", 0.3336, 0, 0.3319], ["Pd", "2n", 0.3368, 0.5, 0.3302], ["Pt", "2j", 0.5, 0.2505, 0], ["Pt", "4o", 0.1643, 0.2502, 0.6674]], "relaxed_in": "r²SCAN", "starting_structure": "a calculated one from the Alexandria database"}, "ground_state": {"method": "r²SCAN", "program": "our DFT code", "energy_above_hull_meV_per_atom": 11, "magnetic_order": "none"}, "notes_on_the_results": {"notes": ["At Pt2, a coarser mesh of k-points changes the gradient by 7%.", "By Löwdin's projections in our DFT code, Pt1's d orbitals hold 8.99 electrons, and dxy + dx²−y² − (dxz + dyz)/2 − dz² is +0.02, with z along the axis of Vzz; Pt2's d orbitals hold 8.98 electrons, and dxy + dx²−y² − (dxz + dyz)/2 − dz² is +0.01, with z along the axis of Vzz. These counts move charge from anions to cations, so they compare only between sites with like neighbours, and to about 0.03 electron. A positive imbalance makes Vzz more positive, but uneven p orbitals, which aren't counted, often outweigh it.", "The gradient at Pd1, Pd2, Pd3, Pt1 and Pt2 is what is left of large parts that cancel. In our repeats of gradients over 0.3 × 10²¹ V/m² that passed our other checks, our DFT code's and VASP's sizes differed by over a quarter at 3 of 36 sites of Pd.", "At Hf, Pd1, Pd2 and Pd3, a coarser mesh of k-points may change the gradient by up to a quarter, or by 0.04 × 10²¹ V/m² where it is small.", "We haven't compared a gradient at Pt1 and Pt2 with measurement, so the known error doesn't cover it.", "Where the asymmetry is near 1, Vzz's sign and axis say little."]}, "run_times": {"this_property": ["Our DFT code, r²SCAN single point with electric field gradients (12 atoms, 1,008 k-points): 86 s on 16 vCPUs (Intel Xeon).", "Our DFT code, r²SCAN single point with electric field gradients on a coarser k-mesh as a check (12 atoms, 480 k-points): 73 s on 4 vCPUs (Intel Xeon).", "Our DFT code, r²SCAN single point (12 atoms, 480 k-points): 27 s on 16 vCPUs (AMD EPYC).", "Together these used 35 vCPU-minutes."]}}